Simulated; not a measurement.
{"formula": "C10H12CdN2O8S2", "space_group": "P2_1/c", "property": "relaxed structure and formation energy", "method": {"name": "r²SCAN+rVV10", "program": "dft", "known_error": "On molecular and organic crystals with hydrogen in our tests, none with a Hubbard U, it put 14 formation energies 0.1 eV per atom below their measured enthalpies, and made volumes 5% too small, on average. Its competing phases and elements may have used any of our builds. Put on one zero, their energies agreed within 0.13 meV per atom in nine of ten, but about one magnetic run in fifty ended in another state."}, "notes": ["The hull is built from a list of measured and predicted phases of these elements, in the same method. Most of those were relaxed by a learned potential and then loosely by DFT, which in a few left the potential's cell as it was.", "The formation energy leaves out zero-point energy, which matters with so much hydrogen.", "An organic compound can lie far above the hull and still keep, since its bonds change only over high barriers.", "The groups are judged by their atoms' distances, and leave out bonds to metals.", "A label such as H1 counts that element's sites, in the structure's order.", "The formation energy is relative to N₂ molecules, H₂ molecules, hcp Cd, graphite, O₂ molecules and orthorhombic S₈.", "Our list of phases has no other structure of this formula, so none was compared.", "The gap in r²SCAN+rVV10 is typically 20 to 30% too narrow, by our tests."], "values": {"formation_energy_eV_per_atom": -0.538, "energy_above_hull_meV_per_atom": 209, "cohesive_energy_eV_per_atom": 4.68, "band_gap_eV": 4.24, "gap_is_direct": false, "least_direct_gap_eV": 4.26, "density_g_per_cm3": 2.18, "volume_Å3_per_atom": 10.09, "magnetic_order": "none", "covalent_groups_of_non_metals_per_formula_unit": {"C5H4NO3S": 2, "H2O": 2}, "dimensions_of_bonding": 1, "is_polar": false, "nearest_neighbours_Å": {"H–O": 0.98, "H–C": 1.08, "N–C": 1.34, "C–C": 1.39, "O–S": 1.46, "Cd–O": 2.29}, "neighbours": {"N": "2 C at 1.34 Å (119° apart) and 1 Cd at 2.32 Å", "H1, H4, H5 and H6": "1 C at 1.08 Å", "H2": "1 O at 0.98 Å, facing 1 O at 1.77 Å (O–H···O 174°)", "H3": "1 O at 0.98 Å, facing 1 O at 1.74 Å (O–H···O 170°)", "Cd": "4 O (2 at 2.29 and 2 at 2.32 Å) and 2 N at 2.32 Å [CdO₄N₂ octahedron, angles 81 to 99°]", "C1 and C3": "1 H at 1.08 Å, 1 N at 1.34 Å and 1 C at 1.39 Å (N–C–C 122 to 123°)", "C2 and C4": "1 H at 1.08 Å and 2 C at 1.39 Å (C–C–C 118 to 119°)", "C5": "2 C at 1.39 Å (120° apart) and 1 S at 1.77 Å", "O1": "2 H at 0.98 Å (105° apart) and 1 Cd at 2.29 Å", "O2 and O4": "1 S at 1.46 Å", "O3": "1 S at 1.47 Å and 1 Cd at 2.32 Å (S–O–Cd 139°)", "S": "3 O (2 at 1.46 and 1 at 1.47 Å) and 1 C at 1.77 Å"}, "lowest_mixture_of_other_formulas": [{"formula": "NH4HCO3", "space_group": "Pccn", "share_of_atoms": 0.571, "formation_energy_eV_per_atom": -0.965, "structure_is_from": "the Materials Project"}, {"formula": "C", "share_of_atoms": 0.214}, {"formula": "H2O", "space_group": "R-3", "share_of_atoms": 0.086, "formation_energy_eV_per_atom": -1.067, "structure_is_from": "the Materials Project"}, {"formula": "CdS", "space_group": "P6_3mc", "share_of_atoms": 0.057, "formation_energy_eV_per_atom": -0.786, "structure_is_from": "the Materials Project"}, {"formula": "CO2", "space_group": "Pa-3", "share_of_atoms": 0.043, "formation_energy_eV_per_atom": -1.384, "structure_is_from": "the Materials Project"}, {"formula": "S", "share_of_atoms": 0.029}], "energy_above_that_mixture_meV_per_atom": 209}, "structure": {"cell": {"a": 7.766, "b": 13.071, "c": 6.993, "beta": 95.41}, "sites": [["N", "4e", 0.2003, 0.1229, 0.1143], ["H", "4e", 0.0274, 0.2416, 0.057], ["H", "4e", 0.1237, 0.6644, 0.7327], ["H", "4e", 0.1531, 0.5726, 0.873], ["H", "4e", 0.2439, 0.1212, 0.6346], ["H", "4e", 0.3906, 0.0146, 0.179], ["H", "4e", 0.4488, 0.6717, 0.7635], ["Cd", "2a", 0, 0, 0], ["C", "4e", 0.1605, 0.2228, 0.1031], ["C", "4e", 0.2819, 0.2008, 0.6462], ["C", "4e", 0.363, 0.0958, 0.1706], ["C", "4e", 0.4515, 0.2286, 0.7026], ["C", "4e", 0.4916, 0.168, 0.2155], ["O", "4e", 0.0752, 0.5982, 0.7651], ["O", "4e", 0.1971, 0.7167, 0.1508], ["O", "4e", 0.2382, 0.582, 0.394], ["O", "4e", 0.306, 0.5494, 0.0667], ["S", "4e", 0.2943, 0.6261, 0.2171]], "relaxed_in": "r²SCAN+rVV10", "before_relaxation": {"source": "a measured one from the Crystallography Open Database", "space_group": "P2_1/c", "cell": {"a": 7.748, "b": 13.264, "c": 7.329, "beta": 97.08}, "sites": [["N", "4e", 0.2044, 0.1207, 0.109], ["H", "4e", 0.0514, 0.2385, 0.0619], ["H", "4e", 0.113, 0.652, 0.733], ["H", "4e", 0.14, 0.574, 0.845], ["H", "4e", 0.2572, 0.1387, 0.638], ["H", "4e", 0.3979, 0.0257, 0.1722], ["H", "4e", 0.4561, 0.6857, 0.77], ["Cd", "2a", 0, 0, 0], ["C", "4e", 0.1657, 0.2193, 0.1], ["C", "4e", 0.2885, 0.2064, 0.645], ["C", "4e", 0.3697, 0.0939, 0.1647], ["C", "4e", 0.4585, 0.2342, 0.7005], ["C", "4e", 0.4994, 0.1645, 0.2113], ["O", "4e", 0.0841, 0.5968, 0.7537], ["O", "4e", 0.1854, 0.711, 0.1598], ["O", "4e", 0.2313, 0.5788, 0.3878], ["O", "4e", 0.2931, 0.5488, 0.0769], ["S", "4e", 0.2842, 0.6226, 0.2208]]}}, "measured": ["Measured at 294 K: a = 7.748 Å, b = 13.264 Å, c = 7.329 Å and β = 97.08° (Qiu et al., Acta Crystallographica E, 2008; COD 2218019). The relaxed volume is 5.5% smaller. In the measured cell, the relaxed fractional coordinates put every atom but H within 0.15 Å of its measured place, and every H within 0.26 Å. A measured place of H is often rough, above all where it was found with X-rays, which hardly see H and put it too near the atom that it is bonded to."], "notes_on_the_results": {"notes": ["DFT reaches this structure both by itself and after a learned potential has taken the relaxation's first steps. No distortion of lower symmetry was looked for, except any that an order of spins or orbitals brings, so the crystal may be unstable against one.", "Its volume ends 5% smaller than in the measured structure from which it began. The calculation leaves out thermal and zero-point expansion.", "Through its 2 N and 4 O, Cd shares corners with 2 S. Through its 3 O, S shares a corner with 1 Cd. That count leaves out C.", "The strongest bonds, judged by their lengths, form chains, and the shortest contact between those is H–O at 1.74 Å. Between atoms other than H it is O–O at 2.71 Å.", "No moments survive from a start with parallel spins.", "The band gap is indirect, from Γ to a point near k = (0.13, 0, −0.5). The least direct gap lies at a point near k = (0.14, 0.03, 0.48). Here k is in the reciprocal axes of the conventional cell."]}, "run_times": {"relaxation_and_ground_state": ["The learned potential PET-MAD, first guess at the structure, which DFT may not use (70 atoms): 57 s on 4 vCPUs (AMD EPYC).", "r²SCAN+rVV10 single point, 2 runs (70 atoms, spin-polarised): 18 s (16 k-points) and 19 s (12 k-points) on 16 vCPUs (AMD EPYC).", "r²SCAN+rVV10 relaxation, 5 runs (70 atoms): from 14 s (18 k-points, 2 steps) to 43 s (12 k-points, 13 steps) on 16 vCPUs (AMD EPYC), summing to 2.3 min.", "r²SCAN+rVV10 single point with band energies, 3 runs (70 atoms, 18 k-points): from 18 s (bands at 17 k-points) to 36 s (bands at 69 k-points) on 16 vCPUs (AMD EPYC), summing to 82 s.", "Together these used 72 vCPU-minutes."]}}